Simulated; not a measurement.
{"property": "migration barrier, by several methods", "host": "BN", "host_structure": "hexagonal", "defect": "interstitial C", "charge": -2, "unpaired_electrons": 0, "definition": "The highest point of the lowest path that was found on which the guest can travel without end in at least one direction, counted from the defect's lowest form (a form is a relaxed local minimum), at a fixed charge and spin. As for diffusion in equilibrium, the path needn't pass through that form, though a guest that starts there has to get out of it first. The guest may take a host atom's site while that atom stays beside it (within 3.3 Å for the lowest form, unless the path has a lower one, and about 4.7 Å on the way, or 0.3 Å more in the larger cell). It leaves out the energy to form the defect, and any trapping at others. That path is r²SCAN's, for travel within the (0 0 1) plane. A rough first look in r²SCAN tried the charges +4, +2, 0 and −2, and set aside +4, for which it had no lowest form that held its carriers. This one was taken as the lowest of the rest over part of the gap. It needn't be the stable one at a given Fermi level.", "in_every_method": "The structures are r²SCAN's, in fixed supercells on the host's measured lattice (Wyckoff, Crystal Structures, volume 1, 1963), and the other methods' values are at those. A method shares the doubts of those that it builds on. There is no zero-point, thermal or spin–orbit term, and the two functionals have no added dispersion term. The values are for supercells with no spin polarisation, and a state with opposite moments on two parts of the defect can be lower. A charged cell has a uniform background, and no correction, which would nearly cancel in a barrier.", "check_against_measurements": "Only the two functionals were set against measurements of anything like this defect. The search can miss a lower form or path, which no later method would mend, and a measured barrier can include trapping or be along a harder direction.", "methods": [{"method": "r²SCAN", "program": "dft", "how": "Plane-wave PAW DFT, on the host's measured lattice (Wyckoff, Crystal Structures, volume 1, 1963), with the supercell fixed and all atoms free, but for one far atom in each layer, whose two coordinates along the layer were fixed to keep the layers in register. Forms were relaxed from many starts and joined by climbing-image elastic bands, in r²SCAN at 420 eV, in 128 sites with one mean-value k-point. The search then went on from its low forms and hops in 432 sites with the Γ point. In all it took 127 relaxations and 94 bands in r²SCAN. r²SCAN's barrier is from single points on the deciding structures, at 520 eV with one mean-value k-point. Those runs were made earlier, and aren't among the times below.", "known_error": "It missed 10 loosely measured barriers of interstitials, most in nitrides, by 0.43 eV on average (at worst 1.15 too low).", "barrier_eV": 0.95}, {"method": "HSE06", "program": "dft", "how": "r²SCAN's value, plus the change from r²SCAN to HSE06 in self-consistent single points, in 128 sites at 520 eV with one mean-value k-point.", "known_error": "With its own structures it did about as well as r²SCAN on those.", "barrier_eV": 1.02}, {"method": "RPA+ on r²SCAN's orbitals", "program": "dft", "how": "r²SCAN's value, plus the change from r²SCAN to exact exchange with random-phase correlation and a local short-range correction, evaluated once on r²SCAN's orbitals. That is for the whole cell of 128 sites at 500 eV, without the cores' correlation, at the one k-point (½, ½, 0).", "known_error": "It wasn't checked on this sort of defect, and was no nearer than r²SCAN to other guests' measured barriers. Another k-point moved its change by up to 0.24 eV in a test with a small gap, and by 0.03 or less in four others.", "barrier_eV": 0.94, "each_run_with_its_scf": ["16.2 minutes on 32 vCPUs, with 20 GiB", "16.1 minutes on 32 vCPUs, with 20 GiB"]}, {"method": "RPA+ on HSE06's orbitals", "program": "dft", "how": "HSE06's value, plus the change from HSE06 to exact exchange with random-phase correlation and a local short-range correction, evaluated once on HSE06's orbitals. That is for the whole cell of 128 sites at 500 eV, without the cores' correlation, at the one k-point (½, ½, 0).", "known_error": "It wasn't checked on this sort of defect, and was no nearer than r²SCAN to other guests' measured barriers. Other k-points moved its change by up to 0.05 eV in five hops in Si and Ge.", "barrier_eV": 0.94, "each_run_with_its_scf": ["18.1 minutes on 32 vCPUs, with 24 GiB", "12.3 minutes on 32 vCPUs, with 24 GiB"]}, {"method": "CCSD(T) embedded in RPA+", "program": "dft", "how": "The value in RPA+ on HSE06's orbitals, plus the change when coupled cluster with singles, doubles and perturbative triples replaces it for 22 electrons on and around 1 C, 4 B and 2 N, in the same cell and at the same k-point. It keeps about 8 to 11 virtual natural orbitals for each occupied one, with an MP2 correction for more. The rest of the crystal stays in RPA+.", "known_error": "It wasn't checked on this sort of defect, and was no nearer than r²SCAN to other guests' measured barriers. A larger region or more virtual orbitals moved it by up to 0.03 eV in five simple closed-shell hops.", "barrier_eV": 0.94, "each_run_with_its_scf_and_rpa": ["31.1 minutes on 32 vCPUs, with 24 GiB", "33.7 minutes on 32 vCPUs, with 24 GiB"]}], "warnings_in_those_runs": {"correlation_precision": "With these settings, the correlated method runs partly below double precision."}, "structures": {"about": "r²SCAN's places in the smaller cell, in Å, of the atoms near the change, at the minimum and then at the saddle, where like atoms are paired by nearness. The saddle needn't lie beside the minimum, so the arrows needn't show a single hop, and an atom's periodic image may be nearer to the guest than the place that is shown. A star marks CCSD(T)'s region.", "unit_cell_ang": [[2.504, 0.0, 0.0], [-1.252, 2.169, 0.0], [0.0, 0.0, 6.661]], "supercell_ang": [[10.016, 0.0, 0.0], [-5.008, 8.674, 0.0], [0.0, 0.0, 13.322]], "atoms": ["C* 0.00 0.00 0.00 → 0.00 0.72 -0.80", "B* 0.00 0.00 -2.43 → 0.00 0.01 -2.17", "B* 0.00 1.36 0.81 → 0.00 1.43 0.56", "B* 1.18 -0.68 0.81 → 1.24 -0.71 0.95", "B* -1.17 -0.68 0.82 → -1.25 -0.71 0.95", "N* 0.00 0.00 1.63 → 0.00 -0.03 1.11", "N* 0.00 1.45 -2.54 → 0.00 1.47 -2.73", "B 1.24 2.16 -2.48 → 1.24 2.15 -2.56", "B -1.25 2.16 -2.48 → -1.25 2.15 -2.56", "N 1.27 2.17 0.90 → 1.27 2.20 0.96", "N -1.26 -0.73 -2.54 → -1.27 -0.76 -2.56", "N 1.25 -0.73 -2.54 → 1.27 -0.76 -2.57", "N -1.27 2.17 0.90 → -1.27 2.20 0.96", "N 1.25 -2.19 0.90 → 1.25 -2.16 0.92", "N 2.52 0.01 0.90 → 2.51 0.01 0.95", "N -2.52 0.01 0.90 → -2.51 0.02 0.95", "N -1.25 -2.19 0.90 → -1.26 -2.16 0.92", "B -2.50 1.45 0.90 → -2.49 1.47 0.94", "B 0.00 -2.89 0.90 → 0.00 -2.88 0.91", "B 2.51 1.45 0.90 → 2.49 1.47 0.94", "B 2.50 -0.01 -2.48 → 2.49 -0.03 -2.55", "B -2.50 -0.01 -2.48 → -2.49 -0.03 -2.55", "N 2.50 1.44 -2.47 → 2.51 1.43 -2.56", "N -2.51 1.44 -2.47 → -2.51 1.43 -2.56"]}, "run_times": ["r²SCAN single point, in the DFT code, 2 runs (129 atoms): 9 s each on 16 vCPUs (AMD EPYC).", "HSE06 single point, in the DFT code, 2 runs (129 atoms): 34 to 36 s each on 16 vCPUs (AMD EPYC).", "RPA+ single point on r²SCAN's orbitals, in the DFT code, 2 runs (129 atoms): 971 to 974 s each on 32 vCPUs (AMD EPYC).", "RPA+ single point on HSE06's orbitals, in the DFT code, 2 runs (129 atoms): 740 to 1,088 s each on 32 vCPUs (AMD EPYC).", "CCSD(T) within RPA+ single point on HSE06's orbitals, in the DFT code, 2 runs (129 atoms): 1,867 to 2,025 s each on 32 vCPUs (AMD EPYC)."]}